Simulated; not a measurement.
{"material": "amorphous Sb₄₀Se₅₅S₅", "nominal_atomic_percent": {"S": 5.0, "Sb": 40.0, "Se": 55.0}, "how_its_cells_were_made": "A learned potential (a NEP) cooled 6 melts of about 100 atoms (starting temperature 1200 K) at 0.7 to 6.3 K/ps, under 0.3 GPa, and another, PET-MAD, annealed them. VASP, in r²SCAN+rVV10 without spin, then relaxed each glass's atoms and volume at 0 K. The melts were cooled under a load, which was chosen to bring six trial glasses near their measured densities. So fast a quench leaves more disorder than a real glass has, and the composition may really crystallise or unmix.", "cell": "Number 6 of 6. One cell's values scatter about the glass's.", "atoms_in_the_cell": {"S": 5, "Sb": 40, "Se": 55}, "structure": {"method": "A learned potential's quench, last relaxed in r²SCAN+rVV10 by our DFT code.", "cubic_cell_side_angstrom": 14.499, "positions_angstrom": {"S": [[5.35, 1.86, 1.36], [13.11, 11.8, 0.45], [10.01, 0.8, 7.63], [12.48, 12.61, 8.15], [3.87, 4.17, 3.56]], "Sb": [[9.72, 1.88, 13.93], [3.21, 2.71, 0.37], [12.81, 5.01, 14.19], [0.11, 3.58, 5.27], [14.44, 1.84, 1.67], [3.42, 12.25, 13.53], [13.72, 5.02, 9.95], [1.47, 3.01, 8.2], [8.66, 13.16, 9.55], [12.51, 8.31, 11.71], [12.57, 8.99, 1.64], [8.4, 8.63, 1.19], [10.85, 8.8, 8.38], [7.79, 1.84, 7.33], [7.92, 11.97, 3.73], [3.42, 10.09, 6.54], [13.05, 0.2, 9.48], [10.92, 2.29, 3.38], [0.2, 7.34, 3.76], [6.15, 0.59, 13.86], [4.41, 10.52, 2.6], [11.65, 13.33, 1.78], [7.67, 6.6, 8.55], [1.6, 9.27, 10.81], [3.55, 5.67, 5.54], [6.03, 2.95, 10.64], [0.75, 12.21, 1.74], [11.32, 3.76, 7.09], [0.06, 12.79, 6.79], [6.32, 4.03, 3.85], [5.0, 6.92, 1.51], [8.37, 10.23, 12.22], [11.3, 13.1, 12.6], [8.98, 5.7, 12.79], [10.5, 13.7, 5.74], [3.8, 14.36, 3.06], [5.45, 9.79, 9.51], [10.08, 8.76, 4.75], [3.73, 0.35, 6.71], [3.15, 5.51, 11.85]], "Se": [[2.77, 7.8, 4.19], [4.06, 2.77, 7.89], [5.6, 5.51, 11.02], [13.43, 14.01, 3.47], [0.15, 3.23, 13.87], [14.28, 9.88, 12.6], [7.04, 5.39, 1.73], [1.54, 5.62, 8.92], [8.8, 10.99, 0.16], [6.61, 0.19, 8.97], [1.82, 0.8, 5.06], [9.69, 3.58, 1.45], [10.07, 0.33, 11.04], [3.67, 2.13, 12.46], [13.18, 5.46, 6.42], [13.65, 13.46, 11.66], [12.05, 9.52, 6.22], [6.31, 8.23, 14.15], [1.02, 10.49, 7.57], [7.25, 2.86, 13.05], [6.57, 9.78, 4.05], [12.32, 0.98, 0.35], [2.94, 12.05, 4.17], [5.48, 12.67, 1.62], [7.55, 9.19, 8.05], [10.67, 10.95, 11.14], [8.29, 3.53, 9.28], [2.21, 10.38, 0.33], [3.31, 5.42, 0.08], [9.8, 4.04, 4.99], [0.11, 7.33, 1.14], [11.43, 7.15, 3.21], [9.07, 7.21, 10.7], [10.35, 10.86, 3.2], [14.26, 6.26, 12.27], [6.99, 12.3, 11.39], [12.91, 1.83, 6.17], [13.49, 4.0, 2.89], [8.52, 12.11, 6.28], [9.1, 0.43, 3.89], [5.61, 0.42, 4.88], [1.06, 14.34, 8.7], [1.75, 14.06, 0.02], [11.1, 4.21, 12.26], [3.83, 8.11, 8.25], [10.24, 7.58, 14.05], [3.45, 8.08, 12.24], [9.95, 6.6, 7.21], [13.22, 8.03, 9.21], [4.89, 11.75, 7.92], [14.14, 9.9, 3.55], [0.4, 2.68, 10.54], [8.38, 14.4, 0.49], [6.09, 6.11, 5.47], [2.76, 11.55, 11.05]]}}, "density": {"method": "The volume that VASP's r²SCAN+rVV10 gave after the learned potential's quench.", "known_error": "It was about 4% under the measured density in 32 chalcogenide glasses and films.", "g_per_cm3": 5.11}, "thermal_conductivity": {"method": "Calculated by the harmonic theory of Allen and Feldman, in r²SCAN+rVV10 without spin, by our plane-wave PAW DFT code. That relaxed the cell's atoms again at its volume, to 0.003 eV/Å, and found its force constants by perturbation theory, at 300 eV and Γ. They were interpolated to 4×4×4 wavevectors, with the long-ranged forces of the Born charges. A mode's diffusivity sums its couplings to the others by the heat flux, and we gave that sum's delta function a Gaussian's standard deviation of 0.33 meV, which is four spacings of the lower half of the modes. The modes have Bose–Einstein statistics, and the structure is frozen at every temperature. Anharmonicity, the long free paths of sound waves, any electrons' heat and a film's interfaces are left out.", "known_error": "It usually reads low, and it failed its check on changes. For about 35 chalcogenide glasses and films at room temperature, it gave a median of about 0.75 of the measured value, and 0.6 to 1.15 for eight in ten. Most bulk selenides read about 0.7, as did Ge₂Sb₂Te₅, the best-measured film, while one laboratory's films and two Te-rich glasses mostly read high. It followed the changes among bulk Ge–Ga–Se glasses, but among like tellurides it did worse than assuming none. Other temperatures are unchecked, and many such glasses soften or crystallise below 600 K.", "at_300_k_w_per_m_k": 0.178, "along_x_y_and_z_at_300_k_w_per_m_k": [0.176, 0.17, 0.187], "by_temperature_w_per_m_k": {"100 K": 0.156, "150 K": 0.168, "200 K": 0.174, "250 K": 0.176, "300 K": 0.178, "400 K": 0.179, "500 K": 0.18, "600 K": 0.18}}, "dielectric_response": {"method": "Perturbation theory in r²SCAN+rVV10 by our DFT code, on one shifted k-point, with the ions' part from the harmonic modes at Γ. One soft mode can dominate that part in a cell.", "known_error": "These weren't checked against measurements, and defect levels in a quenched cell's gap can inflate them. In 99 chalcogenide cells the electronic constant was a median 6% above that of a method in VASP, and the static one 9%. In this cell, the program warned that the k-points may be too few for this response.", "electronic_dielectric_constant": 10.3, "static_dielectric_constant": 25.5, "mean_born_charges_e": {"S": -2.34, "Sb": 3.21, "Se": -2.12}}, "notes_on_the_results": {"remarks": ["1 of the 6 melts showed Bragg peaks at first, and ended amorphous only when cooled again, faster."]}, "run_times": ["r²SCAN+rVV10 relaxation, perturbation theory with a field and Allen–Feldman sums in our DFT code (100 atoms): 1,099 s on 16 vCPUs (AMD EPYC)."]}